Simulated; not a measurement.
{"formula": "MgMoO4", "space_group": "C2/m", "property": "point defect", "of": {"defect": "Mo vacancy", "site_is_one_of": [["Mo", "4h", 0, 0.2496, 0.5], ["Mo", "4i", 0.2697, 0, 0.905]]}, "method": {"name": "r²SCAN supercell at one k-point, searched from several starting structures in PBEsol, corrected for its size, and set against HSE06's band edges", "program": "VASP 6.6.1, with our DFT code for the band edges and the permittivity, and pydefect 0.10.1 for the correction", "known_error": "This sort of defect wasn't checked systematically, but donors' levels deeper than 0.1 eV were 0.4 eV from measured ones on average, and anion vacancies' 0.6 eV; formation energies were 0.5 eV off for Schottky and Frenkel pairs, nearly all in halides, and a like calculation of neutral oxygen vacancies was 0.8 eV off."}, "notes": ["Charges from +2 to −6 were calculated, in a supercell of 96 atoms whose images lie 10.6 Å apart. There, at one mean-value k-point, away from Γ, VASP relaxed 64 defect structures with PBEsol, and then, with r²SCAN, the best at each charge that the defect held. A relaxation stops, often at its first step in the second functional, once it is predicted to gain under 4 meV more in the first or 8 meV in the second, and that gain is counted. One that runs out of steps may have up to 50 meV left. The size correction (after Kumagai and Oba) uses a static permittivity of 6.8 to 7.3 by axis.", "Only the nearest neighbours are listed, so longer bonds may be left out.", "The remaining notes are on the crystal's structure and ground state.", "In a wide-gap oxide of Ti, V, Nb, Ta, Mo or W, the gap in r²SCAN is typically 0 to 15% below the measured edge of absorption, by our tests."], "caution": "Some of these results are doubtful; see the notes after them.", "structure": {"cell": {"a": 10.289, "b": 9.276, "c": 7.042, "beta": 107.12}, "sites": [["Mg", "4g", 0, 0.1793, 0], ["Mg", "4i", 0.201, 0, 0.3579], ["Mo", "4h", 0, 0.2496, 0.5], ["Mo", "4i", 0.2697, 0, 0.905], ["O", "4i", 0.1407, 0, 0.0392], ["O", "4i", 0.1995, 0, 0.6453], ["O", "8j", 0.0417, 0.1527, 0.3037], ["O", "8j", 0.1343, 0.3441, 0.0282], ["O", "8j", 0.1419, 0.3555, 0.6084]], "relaxed_in": "r²SCAN", "starting_structure": "a measured one from the Crystallography Open Database"}, "values": {"stable_charges": null, "transition_levels": null, "formation_energy_with_fermi_level_at_valence_band_top_eV": null, "formation_energy_with_fermi_level_in_mid_gap_eV": null}, "ground_state": {"method": "r²SCAN", "program": "our DFT code", "energy_above_hull_meV_per_atom": 0, "magnetic_order": "none"}, "notes_on_the_results": {"notes": ["The band edges are HSE06's, by our DFT code, 5.2 eV apart. Aligned by the mean electrostatic potential, HSE06's valence-band top lies 0.72 eV below r²SCAN's, and its conduction-band bottom 0.38 eV above r²SCAN's, whose gap is 4.10 eV with the supercell's settings. Unless it is said below, a deep level stays put while those edges move, so its depth changes by that edge's shift.", "The defect's levels aren't settled, since at a charge of −1, −2 and −6 a run didn't finish or didn't settle.", "The study goes on without counting those runs of the defect, so none of the numbers below is settled. That leaves no calculated state at a charge of −1 and −6, though one there may be stable. It may lie far lower, so any formation energy below may be far too high, and any charge beyond those that were calculated is a guess. As the Fermi level rises through the gap, the defect's charge goes from +2 to +1, then 0, then −2, then −4. (+2/+1) lies 0.62 eV above the valence-band top and 4.58 eV below the conduction-band bottom. (+1/0) lies 2.44 eV above the valence-band top and 2.76 eV below the conduction-band bottom. (0/−2) isn't settled: at a charge of −1, a state that holds its hole may be missing. Whatever that state's energy, the charges 0 and −2 cross 3.82 eV above the valence-band top and 1.38 eV below the conduction-band bottom. The charge of 0 may not be stable at all, since the state at a charge of −1 may lie lower. (−2/−4) lies 4.51 eV above the valence-band top and 0.68 eV below the conduction-band bottom. It takes more than one electron at once, but there the charge −3 lies 0.07 eV higher, so near that a negative U isn't shown.", "At a charge of −4, one O atom nearby moves 2.1 Å, and then has 1 O at 1.47 Å, while one other O atom moves 1.4 Å away from the site. At a charge of −2, one O atom nearby moves 2.2 Å, and then has 1 O at 1.49 Å, while one other O atom moves 2.2 Å, and 4 atoms have between them formed 2 O–O bonds of 1.49 Å. At a charge of 0, one O atom nearby moves 1.5 Å, into the empty site, and then has 2 O at 1.46 Å, while one other O atom moves 1.4 Å towards the site, and 4 atoms have between them formed 3 O–O bonds of 1.46 Å. At a charge of +1, with one unpaired electron and 99% of the atoms' spin on four O, one O atom nearby moves 1.7 Å, into the empty site, and then has 1 O at 1.29 Å, while one other O atom moves 1.7 Å, and 4 atoms have between them formed 2 O–O bonds of 1.29 Å. At a charge of +2, one O atom nearby moves 1.7 Å, into the empty site, and then has 1 O at 1.24 Å, while one other O atom moves 1.6 Å, and 4 atoms have between them formed 2 O–O bonds of 1.24 Å.", "Formation energy, not settled: 6.18 eV with the Fermi level in mid-gap (3.12 eV at the valence-band top and 2.06 eV at the conduction-band bottom), under the conditions of growth that favour the defect most, with a chemical potential, counted from the element at 0 K, of −5.70 eV for Mo, in equilibrium with O₂ gas at 1000 K and 1 bar and solid MgO from the Materials Project. Under the conditions that favour it least, it costs 3.98 eV more.", "At a charge of +1 the defect can capture an electron from the conduction-band bottom, which frees 2.76 eV. Its luminescence isn't settled, since its levels aren't, so these numbers are only for information. The atoms then move, by 3.6 amu^½ Å in mass-weighted distance, and give 1.59 eV to phonons, so the emission peaks at 1.17 eV. Of that relaxation, 0.30 eV is the correction for the cell's size, mostly for the ions' polarisation beyond it. The motion and its forces are only those within the cell. By the forces that set off that motion, the phonons' mean energy is 78 meV, and so the Huang–Rhys factor is 20. That makes the band 0.83 eV wide at half its height in the cold, and 0.87 eV at 300 K. The two states' parabolas cross 0.21 eV up, which is the classical barrier to capture without light. Any error in HSE06's gap passes into these energies.", "At a charge of 0, −2, −4 and −6 at least one starting structure didn't settle, or rearranged the whole cell, and is left out. It didn't settle on every site, so a lower one may have been missed. At a charge of −4 or above, the vacancy's holes can bond the anions around it in many ways. So further starting structures brought those anions together, or moved one towards the empty site. The most promising new structures, if any, were also relaxed in r²SCAN, and count where it finds them clearly lower. A still lower one isn't ruled out.", "These further numbers aren't settled. With a calculated band mass of 2.4 free-electron masses, a hydrogen-like model would bind the hole at a charge of −1 by roughly 2.6 eV, though it doesn't hold for so tight an orbit."]}, "run_times": {"this_property": ["Our DFT code, r²SCAN single point (24 atoms, 36 k-points): 21 s on 4 vCPUs (Intel Xeon Platinum 8259CL).", "Our DFT code, HSE06 single point with band energies (24 atoms, 18 k-points, bands at 5 k-points): 87 s on 16 vCPUs (AMD EPYC).", "Our DFT code, r²SCAN single point with band energies (24 atoms, 75 k-points, bands at 4 k-points): 7 s on 16 vCPUs (AMD EPYC).", "Our DFT code, r²SCAN DFPT Γ-point phonons, permittivity and Born charges with their ground state (24 atoms, 36 k-points, further k-points of its own for the field's response): 3.5 min on 4 vCPUs (Intel Xeon Platinum 8375C).", "pydefect, finite-size charge corrections, 65 runs: 2 to 6 s each on 4 vCPUs, summing to 2.8 min.", "Its runs, timed or not, include those on the perfect crystal, and any on an element, but not those behind its hull of competing phases."]}}